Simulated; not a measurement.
{"formula": "Cr(Se2O5)(HSeO3)", "space_group": "P2_1/c", "property": "electric field gradients and quadrupole couplings", "method": {"name": "r²SCAN+U (U = 1 eV on Cr)", "program": "dft", "known_error": "In our tests on 74 crystals, none a known magnet or with a U, 83 quadrupole couplings lay typically 10% from the measured ones, but small ones can be far off, and in four salts with nearly degenerate d orbitals Fe's Mössbauer splittings were mostly 1.6 to 3 times too large."}, "notes": ["The gradients are for atoms at rest. Vzz is the tensor's principal value of largest size. A coupling is the size of eQVzz/h, for the isotope's tabulated quadrupole moment Q (Stone, IAEA, INDC(NDS)-0833, 2021). A site's number counts its element's sites in the structure's order.", "The gradients are those of the magnetic state, whose order, uneven filling of the orbitals or slight distortion can give a site a gradient or an asymmetry that the structure's symmetry forbids. Where it makes a site's atoms differ, the largest is given. An NQR line leaves out the hyperfine field of that order, which would split it.", "Our tests had no ²H. Where water or a CH₃, NH₃ or NH₄ group turns, a measured coupling is an average, and can be far smaller.", "The remaining notes are on the crystal's structure and ground state.", "In our tests on oxides, the gap in r²SCAN with a U missed measured ones by 0.5 eV on average, and was about as often too wide as too narrow.", "r²SCAN+U can choose the wrong magnetic order, or give one to a crystal that really has none."], "caution": "Some of these results are doubtful; see the notes after them.", "values": {"sites": {"Cr": {"Vzz_1e21_V_per_m2": 0.44, "asymmetry": 0.58, "isotope": "53Cr", "quadrupole_coupling_size_MHz": 1.61, "highest_NQR_line_MHz": 0.85}, "H": {"Vzz_1e21_V_per_m2": 2.82, "asymmetry": 0.18, "isotope": "2H", "quadrupole_coupling_size_MHz": 0.195, "highest_NQR_line_MHz": 0.155}, "Se1": {"Vzz_1e21_V_per_m2": -38.7, "asymmetry": 0.46}, "Se2": {"Vzz_1e21_V_per_m2": -35.5, "asymmetry": 0.33}, "Se3": {"Vzz_1e21_V_per_m2": -36.9, "asymmetry": 0.39}, "O1": {"Vzz_1e21_V_per_m2": 14.2, "asymmetry": 0.26, "Vzz_axis": "towards a neighbouring Se", "isotope": "17O", "quadrupole_coupling_size_MHz": 8.78, "highest_NQR_line_MHz": 2.6}, "O2": {"Vzz_1e21_V_per_m2": 14.1, "asymmetry": 0.22, "Vzz_axis": "towards a neighbouring Se", "isotope": "17O", "quadrupole_coupling_size_MHz": 8.7, "highest_NQR_line_MHz": 2.58}, "O3": {"Vzz_1e21_V_per_m2": 13.7, "asymmetry": 0.18, "Vzz_axis": "towards a neighbouring Se", "isotope": "17O", "quadrupole_coupling_size_MHz": 8.51, "highest_NQR_line_MHz": 2.54}, "O4": {"Vzz_1e21_V_per_m2": 14.1, "asymmetry": 0.23, "Vzz_axis": "towards a neighbouring Se", "isotope": "17O", "quadrupole_coupling_size_MHz": 8.74, "highest_NQR_line_MHz": 2.59}, "O5": {"Vzz_1e21_V_per_m2": 15.9, "asymmetry": 0.73, "Vzz_axis": "at 25° to its shortest bond (to Se)", "isotope": "17O", "quadrupole_coupling_size_MHz": 9.82, "highest_NQR_line_MHz": 2.72}, "O6": {"Vzz_1e21_V_per_m2": 14.2, "asymmetry": 0.41, "Vzz_axis": "towards a neighbouring Se", "isotope": "17O", "quadrupole_coupling_size_MHz": 8.79, "highest_NQR_line_MHz": 2.56}, "O7": {"Vzz_1e21_V_per_m2": -13.9, "asymmetry": 0.91, "Vzz_axis": "at 88° to the line to its nearest atom, an H", "isotope": "17O", "quadrupole_coupling_size_MHz": 8.62, "highest_NQR_line_MHz": 2.31}, "O8": {"Vzz_1e21_V_per_m2": 13.6, "asymmetry": 0.41, "Vzz_axis": "towards a neighbouring Se", "isotope": "17O", "quadrupole_coupling_size_MHz": 8.45, "highest_NQR_line_MHz": 2.46}}}, "structure": {"cell": {"a": 7.41, "b": 12.703, "c": 10.429, "beta": 133.66}, "sites": [["Cr", "4e", 0.127, 0.1785, 0.4477], ["H", "4e", 0.4214, 0.1176, 0.0772], ["Se", "4e", 0.0056, 0.6334, 0.4214], ["Se", "4e", 0.2955, 0.0088, 0.7301], ["Se", "4e", 0.3466, 0.6991, 0.9408], ["O", "4e", 0.0896, 0.7055, 0.7237], ["O", "4e", 0.1067, 0.0963, 0.2768], ["O", "4e", 0.154, 0.6034, 0.1094], ["O", "4e", 0.1585, 0.2431, 0.1283], ["O", "4e", 0.3069, 0.6869, 0.5231], ["O", "4e", 0.3602, 0.0689, 0.6223], ["O", "4e", 0.4015, 0.0437, 0.0984], ["O", "4e", 0.4261, 0.2421, 0.0344]], "relaxed_in": "r²SCAN+U (U = 1 eV on Cr)", "starting_structure": "a calculated one from the Materials Project"}, "ground_state": {"method": "r²SCAN+U", "program": "dft", "energy_above_hull_meV_per_atom": 0, "magnetic_order": "antiferromagnetic", "kind_of_order_is_decided_in_this_method": false}, "notes_on_the_results": {"notes": ["By Löwdin's projections, O1's p orbital along the axis of Vzz holds 1.40 electrons, and the two across it 1.79 each on average; O5's p orbital along the axis of Vzz holds 1.34 electrons, and the two across it 1.77 each on average; O6's p orbital along the axis of Vzz holds 1.39 electrons, and the two across it 1.78 each on average. These counts move charge from anions to cations, so they compare only between sites with like neighbours, and to about 0.03 electron. In our tests such counts followed large changes of a gradient, but not always those of about 10%.", "Where the asymmetry is near 1, Vzz's sign and axis say little.", "The remaining notes are on the crystal's structure and ground state.", "The magnetic order is undecided, since the lowest states are too close to rank with confidence.", "The gap depends on the order: in r²SCAN+U and on the same k-points, another state, with a net moment of 3.0 μB per formula unit, has a gap that is 0.15 eV narrower."]}, "run_times": {"this_property": ["r²SCAN+U single point with electric field gradients (52 atoms, 60 k-points, spin-polarised): 2.6 min on 16 vCPUs (AMD EPYC).", "r²SCAN+U single point (52 atoms, 60 k-points, spin-polarised): 2.9 min on 16 vCPUs (AMD EPYC).", "Together these used 88 vCPU-minutes."]}}